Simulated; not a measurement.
{"molecule": "SiMe3F", "what": "How fluorotrimethylsilane ionises, takes up an electron and breaks into ions, in the gas", "formula": "C3H9FSi", "ligands": {"Me": "methyl"}, "about": "Each species is calculated as one molecule in vacuum, in its lowest form found. Molecules are chosen to fill series, and some have never been made.", "series": ["The ions of MMe3F, in the gas", "The ions of SiFX3, in the gas", "The ions of SiMe3X, in the gas", "The ions of SiMeₙF, in the gas", "The ions of SiMe₄₋ₙFₙ, in the gas", "Ions by the loss of Me from MMe3F, in the gas", "Ions by the loss of X from SiFX3, in the gas", "Ions by the loss of Me from SiMe3X, in the gas", "Ions by the loss of Me from SiMeₙF, in the gas", "Ions by the loss of Me from SiMe₄₋ₙFₙ, in the gas", "Ions by the loss of F from MMe3F, in the gas", "Ions by the loss of F from SiFX3, in the gas", "Ions by the loss of X from SiMe3X, in the gas", "Ions by the loss of F from SiMeₙF, in the gas", "Ions by the loss of F from SiMe₄₋ₙFₙ, in the gas"], "method": {"program": "PySCF 2.15.1, with density fitting. Our own code converges most of its orbitals, by direct minimisation, moves the atoms, and does some of its sums in a faster order.", "structures": "Relaxed in ωB97X-D3(BJ) and def2-TZVP (def2-SVP on C and H past 12 atoms), with core potentials beyond Kr, and with diffuse s and p functions for an anion. Differences of its forces gave the harmonic vibrations. Hirshfeld's charges and spins rest on spherical, spin-restricted Hartree–Fock atoms in their ground configurations, with fractional fillings.", "search": "A neutral's shapes, conformers and spins were searched with the learned potential OrbMol-v2, and then with DFT. Each ion was relaxed in its likely spins, first in def2-SVP, from the neutral's structure, from forms that the potential proposed and, with up to 8 atoms, from stretched and bent ones. It's the lowest form that any start reached, even if its bonds changed. Other isomers weren't searched for, and may lie lower.", "energies": "Differences of single points on those structures, with all electrons and scalar relativity (X2C), in x2c-TZVPPall with diffuse s, p and d functions (on H, x2c-TZVPall with a diffuse s). Each electronic state is the lowest found in ωB97X-D3(BJ), and the other methods start from it. Open shells are unrestricted, and so is a singlet where that was found to lower it. The main method is ωB97M-V, whose VV10 term is added after convergence, and B2GP-PLYP is a double hybrid. Each species has the spin that is lowest in ωB97M-V, unless all three other functionals put another lower. PBE0, and r²SCAN more so, tend to spread a hole or an extra electron too widely, which makes such ions too stable. An anion counts only if it holds its electron, in ωB97M-V and at its own structure, since the energy of one that doesn't depends on the basis.", "CCSD(T)": "On BHandHLYP's determinant of the same state, in x2c-QZVPPall with diffuse s to f functions (on H, x2c-TZVPPall with diffuse s and p). The empty orbitals are cut to the natural ones with fillings over about 10⁻⁴, and MP2 adds the rest. The valence is correlated, with the outer core of groups 1 to 12 and the filled d shell of groups 13 and 14. It isn't extrapolated to a complete basis.", "shared_terms": "Every method's value includes the same spin–orbit shift, from two-component X2C with Boettger's screening, in a split-valence basis, with 30% exact and 70% non-collinear Slater exchange, whose spin part is scaled where a transition metal's spin would otherwise change. In tests that scaling itself lowered a state by up to 0.14 eV (2% of an ionisation energy), and which states had it isn't recorded. The shift can also miss much of a degenerate level's lowering, which matters most in small radicals of heavy metals. Adiabatic values and thresholds are for 0 K, with the same unscaled zero-point energies. Vertical ones have none. An affinity is positive where the anion lies below the neutral.", "neutrals_whose_search_was_refined_in_PBE0-D3(BJ)_in_dft": ["SiMe3F", "SiMe2F", "CH3", "SiMe3"]}, "checks_against_measurements": ["On 58 measured vertical ionisation energies of main-group molecules (all closed-shell, and mostly halides, hydrides and organics), ωB97M-V is off by a mean of 0.14 eV (1.3%), which passes the limit of 3% that was set beforehand, as do its trends. It had no case like this one, so this counts as unchecked.", "On 34 measured adiabatic ionisation energies of main-group molecules (mostly small hydrides, halides and alkyls, and none of Ga, In, Sn or Zn), ωB97M-V is off by a mean of 0.16 eV (1.6%), which passes the limit of 3% that was set beforehand, as do its trends. It had no case like this one, so this counts as unchecked.", "On 16 measured thresholds of dissociative ionisation (of halomethanes, three hydrides and three carbonyls), ωB97M-V is off by a mean of 0.25 eV (2.1%), which passes the limit of 3% that was set beforehand, as do its trends. It had no case like this one, so this counts as unchecked.", "Vertical affinities and the other thresholds have no check of their own."], "check_of_the_search": "120 of these molecules, of up to 25 atoms, were drawn at random and calculated again from other starts, with twice the search. Of 63 main-group ones, 59 kept their ionisation energies and adiabatic affinity within 0.05 eV (about 0.5% of an ionisation energy), and in 1 a value changed by over 0.2 eV or only one search found the ion. Of 57 with a transition metal, 54 kept their ionisation energies and adiabatic affinity within 0.05 eV (about 0.5% of an ionisation energy), and in none a value changed by over 0.2 eV or only one search found the ion.", "check_in_a_second_code": "Psi4 1.11 repeated ωB97M-V's single points for 56 small molecules drawn at random, from its own first guess and with no search for the electronic state. Of 99 adiabatic ionisation energies and affinities, 88 agree within 0.02 eV (about 0.2% of an ionisation energy, or 1% of an affinity), and 9 differ by over 0.1 eV. In 8 of those Psi4's total energies are the higher, as they would be if it stopped in a higher state. The median difference is 0.3 meV. ", "ionisation": {"vertical_ionisation_energy": {"eV": {"ωB97M-V": 10.84, "PBE0-D3(BJ)": 10.6, "r²SCAN-D4": 10.39, "B2GP-PLYP-D3(BJ)": 10.87, "CCSD(T)": 11.03}, "agreement": "They agree on its sign, and span 0.64 eV (6% of ωB97M-V's).", "of_which_eV": {"spin–orbit": -0.01}}, "adiabatic_ionisation_energy": {"eV": {"ωB97M-V": 9.83, "PBE0-D3(BJ)": 9.68, "r²SCAN-D4": 9.56, "B2GP-PLYP-D3(BJ)": 9.8, "CCSD(T)": 9.92}, "agreement": "They agree on its sign, and span 0.36 eV (4% of ωB97M-V's).", "of_which_eV": {"zero-point": -0.08, "spin–orbit": 0.0}}, "the_ion's_relaxation_from_the_neutral's_structure_in_ωB97M-V_eV": -0.94, "the_orbital_that_is_emptied_in_ωB97M-V": {"percent_on": {"C 2p": 66, "Si 3p": 12, "H 1s": 8, "F 2p": 7}, "rms_radius_Å": 1.9, "without_that_electron_it_is_a": "doublet"}}, "attachment": {"notes": ["At the neutral's structure, SiMe3F⁻ isn't bound in these calculations, so no vertical affinity is given.", "No form of SiMe3F⁻ was found that holds its electron and lies less than 1 eV above SiMe3F, in ωB97X-D3(BJ) and without zero-point energy."]}, "breaking": {"a_threshold_is": "The least energy that an electron has to bring, for two parts at rest in their lowest forms. An ion can appear later than that, since no barrier or rate of breaking is calculated, and attachment happens only at the molecule's resonances, which aren't calculated either. A negative threshold means that the step gives out energy. To break a bond into neutrals or an ion pair, an electron usually has to excite the molecule first, which can take several eV more than the energy given. Only the breaks that are listed were calculated, and another, such as one within a ligand or the loss of H2 or HX, may need less.", "breaks": [{"parts": [{"species": "SiMe2F", "name": "fluorodimethylsilicon", "spins": {"SiMe2F": "doublet", "SiMe2F⁺": "singlet", "SiMe2F⁻": "singlet"}, "in_ωB97M-V_eV": {"adiabatic ionisation energy": 6.6, "adiabatic electron affinity": 1.23}}, {"species": "CH3", "name": "methyl radical", "spins": {"CH3": "doublet", "CH3⁺": "singlet", "CH3⁻": "singlet"}, "in_ωB97M-V_eV": {"adiabatic ionisation energy": 9.74, "adiabatic electron affinity": 0.05}}], "thresholds": [{"bond dissociation energy at 0 K": "SiMe3F → SiMe2F + CH3", "eV": {"ωB97M-V": 4.13, "PBE0-D3(BJ)": 3.9, "r²SCAN-D4": 3.74, "B2GP-PLYP-D3(BJ)": 3.95, "CCSD(T)": 4.05}, "agreement": "They agree on its sign, and span 0.39 eV (9% of ωB97M-V's).", "of_which_eV": {"zero-point": -0.22, "spin–orbit": 0.0}}, {"dissociative ionisation": "e⁻ + SiMe3F → SiMe2F⁺ + CH3 + 2 e⁻", "eV": {"ωB97M-V": 10.72, "PBE0-D3(BJ)": 10.7, "r²SCAN-D4": 10.58, "B2GP-PLYP-D3(BJ)": 10.67, "CCSD(T)": 10.83}, "agreement": "They agree on its sign, and span 0.25 eV (2% of ωB97M-V's).", "of_which_eV": {"zero-point": -0.21, "spin–orbit": 0.0}, "dissociation_energy_of_SiMe3F⁺_into_these_in_ωB97M-V_eV": 0.9}, {"dissociative ionisation": "e⁻ + SiMe3F → SiMe2F + CH3⁺ + 2 e⁻", "eV": {"ωB97M-V": 13.86, "PBE0-D3(BJ)": 13.89, "r²SCAN-D4": 13.89, "B2GP-PLYP-D3(BJ)": 13.73, "CCSD(T)": 13.86}, "agreement": "They agree on its sign, and span 0.16 eV (1% of ωB97M-V's).", "of_which_eV": {"zero-point": -0.17, "spin–orbit": 0.0}, "dissociation_energy_of_SiMe3F⁺_into_these_in_ωB97M-V_eV": 4.03}, {"dissociative attachment": "e⁻ + SiMe3F → SiMe2F⁻ + CH3", "eV": {"ωB97M-V": 2.9, "PBE0-D3(BJ)": 2.89, "r²SCAN-D4": 2.79, "B2GP-PLYP-D3(BJ)": 2.9, "CCSD(T)": 2.87}, "agreement": "They agree on its sign, and span 0.11 eV (4% of ωB97M-V's).", "of_which_eV": {"zero-point": -0.27, "spin–orbit": 0.0}}, {"dissociative attachment": "e⁻ + SiMe3F → SiMe2F + CH3⁻", "eV": {"ωB97M-V": 4.07, "PBE0-D3(BJ)": 3.97, "r²SCAN-D4": 3.87, "B2GP-PLYP-D3(BJ)": 4.0, "CCSD(T)": 4.0}, "agreement": "They agree on its sign, and span 0.20 eV (5% of ωB97M-V's).", "of_which_eV": {"zero-point": -0.25, "spin–orbit": 0.0}}, {"ion pair": "e⁻ + SiMe3F → SiMe2F⁺ + CH3⁻ + e⁻", "eV": {"ωB97M-V": 10.67, "PBE0-D3(BJ)": 10.77, "r²SCAN-D4": 10.71, "B2GP-PLYP-D3(BJ)": 10.72, "CCSD(T)": 10.77}, "agreement": "They agree on its sign, and span 0.10 eV (1% of ωB97M-V's).", "of_which_eV": {"zero-point": -0.24, "spin–orbit": 0.0}}]}, {"parts": [{"species": "SiMe3", "name": "trimethylsilyl radical", "spins": {"SiMe3": "doublet", "SiMe3⁺": "singlet", "SiMe3⁻": "singlet"}, "in_ωB97M-V_eV": {"adiabatic ionisation energy": 6.05, "adiabatic electron affinity": 0.92}}, {"species": "F", "name": "fluorine atom", "spins": {"F": "doublet", "F⁺": "triplet", "F⁻": "singlet"}, "in_ωB97M-V_eV": {"adiabatic ionisation energy": 17.43, "adiabatic electron affinity": 3.34}}], "thresholds": [{"bond dissociation energy at 0 K": "SiMe3F → SiMe3 + F", "eV": {"ωB97M-V": 6.93, "PBE0-D3(BJ)": 6.61, "r²SCAN-D4": 6.72, "B2GP-PLYP-D3(BJ)": 6.82, "CCSD(T)": 6.89}, "agreement": "They agree on its sign, and span 0.32 eV (5% of ωB97M-V's).", "of_which_eV": {"zero-point": -0.1, "spin–orbit": 0.0}}, {"dissociative ionisation": "e⁻ + SiMe3F → SiMe3⁺ + F + 2 e⁻", "eV": {"ωB97M-V": 12.98, "PBE0-D3(BJ)": 12.84, "r²SCAN-D4": 13.01, "B2GP-PLYP-D3(BJ)": 12.98, "CCSD(T)": 13.15}, "agreement": "They agree on its sign, and span 0.31 eV (2% of ωB97M-V's).", "of_which_eV": {"zero-point": -0.12, "spin–orbit": 0.0}, "dissociation_energy_of_SiMe3F⁺_into_these_in_ωB97M-V_eV": 3.15}, {"dissociative ionisation": "e⁻ + SiMe3F → SiMe3 + F⁺ + 2 e⁻", "eV": {"ωB97M-V": 24.36, "PBE0-D3(BJ)": 24.04, "r²SCAN-D4": 24.24, "B2GP-PLYP-D3(BJ)": 24.19, "CCSD(T)": 24.22}, "agreement": "They agree on its sign, and span 0.32 eV (1% of ωB97M-V's).", "of_which_eV": {"zero-point": -0.1, "spin–orbit": 0.0}, "dissociation_energy_of_SiMe3F⁺_into_these_in_ωB97M-V_eV": 14.53}, {"dissociative attachment": "e⁻ + SiMe3F → SiMe3⁻ + F", "eV": {"ωB97M-V": 6.01, "PBE0-D3(BJ)": 5.89, "r²SCAN-D4": 6.03, "B2GP-PLYP-D3(BJ)": 6.04, "CCSD(T)": 5.98}, "agreement": "They agree on its sign, and span 0.15 eV (2% of ωB97M-V's).", "of_which_eV": {"zero-point": -0.16, "spin–orbit": 0.0}}, {"dissociative attachment": "e⁻ + SiMe3F → SiMe3 + F⁻", "eV": {"ωB97M-V": 3.59, "PBE0-D3(BJ)": 3.39, "r²SCAN-D4": 3.43, "B2GP-PLYP-D3(BJ)": 3.46, "CCSD(T)": 3.55}, "agreement": "They agree on its sign, and span 0.20 eV (6% of ωB97M-V's).", "of_which_eV": {"zero-point": -0.1, "spin–orbit": 0.0}}, {"ion pair": "e⁻ + SiMe3F → SiMe3⁺ + F⁻ + e⁻", "eV": {"ωB97M-V": 9.64, "PBE0-D3(BJ)": 9.62, "r²SCAN-D4": 9.72, "B2GP-PLYP-D3(BJ)": 9.63, "CCSD(T)": 9.81}, "agreement": "They agree on its sign, and span 0.19 eV (2% of ωB97M-V's).", "of_which_eV": {"zero-point": -0.12, "spin–orbit": 0.0}}]}], "notes": ["In ωB97M-V the lowest dissociative ionisation here is e⁻ + SiMe3F → SiMe2F⁺ + CH3 + 2 e⁻, at 10.72 eV. It's the lowest in the other methods too.", "In ωB97M-V the lowest dissociative attachment here is e⁻ + SiMe3F → SiMe2F⁻ + CH3, at 2.90 eV. It's the lowest in the other methods too."]}, "structures": [{"species": "SiMe3F", "spin": "singlet", "in_ωB97X-D3(BJ)": {"parts": [{"part": "Si", "count": 1, "Hirshfeld_charge_e": 0.45}, {"part": "Me", "count": 3, "distances_Å": {"Si–C": 1.861}, "Hirshfeld_charge_e": -0.08}, {"part": "F", "count": 1, "distances_Å": {"Si–F": 1.619}, "Hirshfeld_charge_e": -0.22}], "angles_degrees": {"C–Si–C": [112], "C–Si–F": [107]}, "zero_point_energy_eV": 3.102, "atoms_Å": "Si 0.000 0.000 0.000; C 0.755 -0.579 -1.599; H 1.047 0.275 -2.231; H 0.037 -1.193 -2.168; H 1.653 -1.190 -1.415; C -0.432 -1.429 1.111; H 0.454 -2.048 1.321; H -0.836 -1.074 2.072; H -1.192 -2.072 0.639; C -1.469 1.102 -0.298; H -1.881 1.479 0.652; H -2.268 0.551 -0.820; H -1.194 1.970 -0.919; F 1.119 0.883 0.768"}}, {"species": "SiMe3F⁺", "spin": "doublet", "⟨S²⟩_in_ωB97M-V": 0.75, "starts_relaxed": {"by the learned potential": 20, "by DFT": 2}, "in_ωB97X-D3(BJ)": {"parts": [{"part": "Si", "count": 1, "Hirshfeld_charge_e": 0.61, "Hirshfeld_spin": 0.17}, {"part": "Me", "count": 2, "distances_Å": {"Si–C": 1.827}, "Hirshfeld_charge_e": 0.09, "Hirshfeld_spin": 0.06}, {"part": "Me", "count": 1, "distances_Å": {"Si–C": 2.201}, "Hirshfeld_charge_e": 0.35, "Hirshfeld_spin": 0.67}, {"part": "F", "count": 1, "distances_Å": {"Si–F": 1.574}, "Hirshfeld_charge_e": -0.14, "Hirshfeld_spin": 0.04}], "angles_degrees": {"C–Si–C": [101, 124], "C–Si–F": [97, 114]}, "zero_point_energy_eV": 3.02, "atoms_Å": "Si 0.000 0.000 0.000; C 0.524 -0.358 -1.713; H 0.796 0.554 -2.264; H -0.248 -0.917 -2.263; H 1.426 -0.995 -1.641; C -0.724 -1.252 1.116; H 0.093 -1.949 1.384; H -1.109 -0.808 2.045; H -1.517 -1.828 0.616; C -1.730 1.315 -0.352; H -1.939 1.555 0.699; H -2.404 0.618 -0.865; H -1.218 2.075 -0.956; F 0.902 1.061 0.733"}}], "run_times": ["ωB97X-D3(BJ) relaxations of a neutral species, with its vibrations, and its single points in four functionals and with spin–orbit coupling, and its ions at that structure, its Hartree–Fock orbitals and its dipole in small fields, in PySCF, 5 runs (1 to 14 atoms): 14 to 630 s each on 4 vCPUs (AMD EPYC).", "CCSD(T) in a quadruple-zeta basis, in PySCF, 9 runs (10 to 14 atoms): 49 to 1,056 s each on 8 vCPUs (AMD EPYC, Intel Xeon).", "search over the ions' shapes, conformers and spins, with the learned potential OrbMol-v2, 4 runs (4 to 14 atoms): 24 to 48 s each on 4 vCPUs (AMD EPYC).", "ωB97X-D3(BJ) relaxations of a cation, with its vibrations, and its single points in four functionals and with spin–orbit coupling, in PySCF, 5 runs (1 to 14 atoms): 10 to 568 s each on 4 vCPUs (AMD EPYC).", "ωB97X-D3(BJ) relaxations of an anion, in PySCF (14 atoms): 243 s on 4 vCPUs (AMD EPYC).", "ωB97X-D3(BJ) relaxations of an anion, with its vibrations, and its single points in four functionals and with spin–orbit coupling, in PySCF, 4 runs (1 to 13 atoms): 13 to 418 s each on 4 vCPUs (AMD EPYC).", "CCSD(T) in a quadruple-zeta basis, in PySCF, 6 runs (1 to 4 atoms): 7 to 14 s each on 4 vCPUs (AMD EPYC)."]}